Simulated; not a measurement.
{"molecule": "AlH2(OtBu)", "what": "The cross section and rate for the ionisation of (tert-butoxo)dihydridoaluminium by electrons, with its polarisability, in the gas", "formula": "C4H11AlO", "ligands": {"OtBu": "tert-butoxo"}, "about": "Each species is calculated as one molecule in vacuum, in its lowest form found. Molecules are chosen to fill series, and some have never been made.", "series": ["The ions of MH2(OtBu), in the gas", "The ions of Al(OtBu)X2, in the gas", "The ions of AlH2X, in the gas"], "method": {"structure": "The lowest form found of the neutral, a singlet, from starts that the learned potential OrbMol-v2 proposed. It was relaxed in ωB97X-D3(BJ), in PySCF.", "cross_section": "The binary-encounter-Bethe (BEB) model of Kim and Rudd (Phys. Rev. A 50, 3954), a formula with no fitted constant, on the binding and kinetic energies of Hartree–Fock orbitals from PySCF 2.15.1. Those are in def2-TZVP. The level with the largest share (78%) of the orbital that ωB97X-D3(BJ)'s ion lacks is moved to ωB97M-V's vertical ionisation energy, as is any that lies above that, and the others keep Hartree–Fock's energies, which are often too deep. The rates depend strongly on those levels, so they're rougher than the peak. It's the total over all the ions that a collision gives, but leaves out excitation followed by autoionisation. Orbitals of like energies are listed together. Atoms beyond Ne have that basis uncontracted, and SBKJC core potentials, after Huo and Kim (Chem. Phys. Lett. 319, 576). Ionisation from those cores is left out.", "on_G₀W₀'s_levels": "The same sum, on ωB97X-D3(BJ)'s orbitals in that basis, with their binding energies from PySCF's G₀W₀ (density-fitted, by analytic continuation), and with no level moved. Each estimates a band of the photoelectron spectrum, without spin–orbit coupling, though beyond about 20 eV a real band often breaks up into satellites. Levels that DFT puts deeper than 40 eV only keep DFT's energies, and are marked so. A level's make-up is Löwdin's, in the free atoms' orbitals.", "dipole_and_polarisability": "ωB97M-V without its VV10 term, in PySCF, with all electrons in x2c-TZVPPall and diffuse functions. The polarisability is the electronic part alone, from the dipole in small static fields."}, "checks_against_measurements": ["On 13 measured peak cross sections of main-group molecules (etchants, CO2 and halides of Si, Ga, Ge and Sn), BEB on Hartree–Fock's levels is off by a mean of 1.54 Å² (20.6%), and it misses the limits that were set beforehand (20% in values, 50% in their differences, and 85% of those with the right sign). Its mean signed error is -9.8%, and its largest is 3.71 Å². Its differences between related molecules are 38% off, and 10 of the 11 that are clearly not zero have the right sign. On those 13, BEB on G₀W₀'s levels is off by 22.7%, and misses the limits too. On 7 more (alcohols, oxides of nitrogen and C2H2), which are too few to judge, the two are off by 12.5% and 20.6%, or 16.1% and 19.5% with a rough value for SiMe4.", "The rates, and the cross sections away from the peak, aren't checked.", "On 240 measured photoelectron bands up to 20 eV, of 50 small closed-shell molecules with no metal (matched in order), G₀W₀ is off by a mean of 0.24 eV (1.6%) and at most 1.0 eV, which passes the limit of 3% that was set beforehand. On 58 measured first bands of closed shells, many with heavy atoms, G₀W₀ is off by a mean of 0.15 eV (1.3%) and at most 0.5 eV, which passes the limit of 3% that was set beforehand. Radicals' aren't checked.", "On 16 measured polarisabilities (of hydrides, halides, three metallocenes and OsO4), ωB97M-V is off by a mean of 0.31 Å³ (3.6%), which passes the limit of 6% that was set beforehand, as do its trends. It had no case like this one, so this counts as unchecked."], "vertical_ionisation_energy_eV": {"ωB97M-V": 10.01, "PBE0-D3(BJ)": 9.68, "r²SCAN-D4": 9.43, "B2GP-PLYP-D3(BJ)": 10.17, "CCSD(T)": 10.22}, "Hartree–Fock_orbitals_[binding_eV,kinetic_eV,electrons]": [[11.3, 29.1, 2, "moved to the ionisation energy"], [11.7, 48.7, 2], [12.1, 31.5, 2], [13.6, 37.2, 4], [13.7, 25.0, 2], [14.0, 28.5, 2], [14.7, 25.9, 2], [15.2, 28.5, 4], [16.9, 30.8, 4], [17.6, 34.3, 2], [20.8, 42.0, 2], [25.4, 34.8, 4], [28.7, 41.1, 2], [35.9, 67.2, 2], [305.7, 435.9, 8], [558.5, 794.4, 2]], "BEB_cross_section_Å²": {"12 eV": 0.303, "15 eV": 1.49, "20 eV": 4.93, "30 eV": 10.1, "50 eV": 14.3, "70 eV": 15.3, "100 eV": 14.9, "200 eV": 11.9, "500 eV": 6.95, "1000 eV": 4.21}, "its_peak": {"eV": 75, "Å²": 15.3}, "BEB_rate_coefficient_for_Maxwellian_electrons_m³_per_s": {"kT = 2 eV": {"value": 2.4e-16, "with_the_methods'_highest_and_lowest_ionisation_energies": [2.3e-16, 3e-16]}, "kT = 3 eV": {"value": 2.3e-15, "with_the_methods'_highest_and_lowest_ionisation_energies": [2.2e-15, 2.6e-15]}, "kT = 5 eV": {"value": 1.7e-14, "with_the_methods'_highest_and_lowest_ionisation_energies": [1.7e-14, 1.8e-14]}, "kT = 10 eV": {"value": 9.8e-14, "with_the_methods'_highest_and_lowest_ionisation_energies": [9.7e-14, 1e-13]}}, "on_G₀W₀'s_levels": {"G₀W₀_levels_[binding_eV,kinetic_eV,electrons,make-up]": [[10.4, 41.5, 2, "39% O 2p, 33% H 1s"], [10.5, 52.2, 2, "57% O 2p, 28% C 2p"], [11.5, 24.7, 2, "43% H 1s, 25% Al 3p"], [12.7, 36.7, 4, "52% C 2p, 29% H 1s"], [13.0, 29.6, 2, "39% H 1s, 24% C 2p"], [13.3, 29.2, 2, "57% C 2p, 41% H 1s"], [14.0, 25.5, 2, "44% C 2p, 38% H 1s"], [14.3, 27.1, 4, "49% C 2p, 34% H 1s"], [15.6, 29.8, 4, "61% C 2p, 22% H 1s"], [16.2, 33.7, 2, "51% C 2p"], [18.8, 43.3, 2, "27% O 2p, 21% C 2s"], [22.6, 35.6, 4, "47% C 2s, 32% H 1s"], [24.9, 43.1, 2, "51% C 2s"], [30.3, 66.6, 2, "60% O 2s"], [279.7, 435.5, 8, "99% C 1s", "DFT's"], [522.2, 793.8, 2, "100% O 1s", "DFT's"]], "BEB_cross_section_Å²": {"12 eV": 0.335, "15 eV": 1.96, "20 eV": 5.93, "30 eV": 11.6, "50 eV": 16.0, "70 eV": 16.9, "100 eV": 16.4, "200 eV": 12.9, "500 eV": 7.54, "1000 eV": 4.56}, "its_peak": {"eV": 73, "Å²": 16.9}, "BEB_rate_coefficient_for_Maxwellian_electrons_m³_per_s": {"kT = 2 eV": 2.9e-16, "kT = 3 eV": 2.8e-15, "kT = 5 eV": 2e-14, "kT = 10 eV": 1.1e-13}, "agreement": "Its first level, at 10.45 eV, is 4% above ωB97M-V's vertical ionisation energy. Its peak is 11% above that on Hartree–Fock's levels, and its rate at kT = 3 eV is 21% above theirs."}, "in_ωB97M-V": {"dipole_moment_D": 1.21, "mean_polarisability_Å³": 12.2}, "atoms_in_ωB97X-D3(BJ)_Å": "Al 0.000 0.000 0.000; H -1.189 -0.358 -0.974; H -0.023 -0.332 1.550; C 3.320 1.862 -1.407; C 2.575 1.260 -0.214; C 3.371 0.094 0.383; C 2.311 2.330 0.850; O 1.328 0.771 -0.702; H 4.300 2.263 -1.101; H 3.479 1.095 -2.180; H 2.729 2.678 -1.849; H 3.523 -0.688 -0.376; H 2.831 -0.345 1.238; H 4.358 0.428 0.739; H 3.254 2.759 1.226; H 1.705 3.145 0.424; H 1.768 1.898 1.707", "run_times": ["ωB97X-D3(BJ) relaxations of a neutral species, with its vibrations, and its single points in four functionals and with spin–orbit coupling, and its ions at that structure, its Hartree–Fock orbitals and its dipole in small fields, in PySCF (17 atoms): 416 s on 8 vCPUs (AMD EPYC).", "ωB97X-D3(BJ) single points of a neutral and its cation, with the neutral's Hartree–Fock orbitals and G0W0 levels, in PySCF (17 atoms): 84 s on 4 vCPUs (Intel Xeon)."]}